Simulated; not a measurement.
{"formula": "Y4SiAsTe2", "space_group": "P2/m", "property": "plasma frequency and Fermi velocity", "method": {"name": "r²SCAN+rVV10", "program": "The DFT code and BoltzTraP2 26.3.1", "known_error": "In our tests on 28 metals, its plasma frequencies missed the measured ones by 13% in the median and were mostly too high, most of all in the magnets Fe and FeSn, at 1.7 and 2.6 times the measured."}, "notes": ["BoltzTraP2 interpolated the bands from 732 irreducible k-points. The sums over the Fermi surface are at 300 K, without spin–orbit coupling. The plasma frequency is Drude's, unscreened. All electrons are taken to have one mean free path λ, which isn't calculated. Correlations that make electrons heavier are left out."], "values": {"plasma_frequency_eV": 3.47, "rms_fermi_velocity_1e5_m_per_s": 6.81, "resistivity_times_mean_free_path_1e-16_ohm_m2": 28.3, "lowest_plasma_frequency_eV": 3.07, "highest_plasma_frequency_eV": 3.69, "resistivity_times_mean_free_path_along_best_axis_1e-16_ohm_m2": 26.0, "resistivity_times_mean_free_path_along_worst_axis_1e-16_ohm_m2": 33.6}, "structure": {"cell": {"a": 7.281, "b": 4.203, "c": 7.442, "beta": 108.94}, "sites": [["Y", "2m", 0.2564, 0, 0.7813], ["Y", "2n", 0.236, 0.5, 0.2191], ["Si", "1a", 0, 0, 0], ["As", "1e", 0.5, 0.5, 0], ["Te", "1f", 0, 0.5, 0.5], ["Te", "1g", 0.5, 0, 0.5]], "relaxed_in": "r²SCAN+rVV10", "starting_structure": "a calculated one from the Alexandria database"}, "ground_state": {"method": "r²SCAN+rVV10", "program": "dft", "energy_above_hull_meV_per_atom": 0, "magnetic_order": "none"}, "notes_on_the_results": {"notes": ["The plasma frequency is 3.69 eV along b, 3.63 along a and 3.07 normal to the ab plane, with a root mean square of 3.47. On their own k-mesh, these sums have 0.27 states per eV and atom at the Fermi level.", "The resistivity times λ is 26.0 × 10⁻¹⁶ Ω m² along b, 26.5 at 2° from a and 33.6 at 2° from the normal to the ab plane, with a harmonic mean of 28.3."]}, "run_times": {"this_property": ["r²SCAN+rVV10 single point with band energies, 5 runs (8 atoms, 240 k-points): from 12 s (bands at 100 k-points) to 18 s (bands at 732 k-points) on 16 vCPUs (AMD EPYC), summing to 70 s.", "BoltzTraP2, band interpolation and Boltzmann transport, 3 runs (8 atoms, 2 bands): from 3 s (100 irreducible k-points) to 4 s (732 irreducible k-points) on 4 vCPUs (Intel Xeon), summing to 10 s.", "Together these used 19 vCPU-minutes."]}}